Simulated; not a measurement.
{"formula": "C18H12F4", "space_group": "P-1", "property": "electric field gradients and quadrupole couplings", "method": {"name": "r²SCAN+rVV10", "program": "dft", "known_error": "In our tests on 74 crystals, 83 quadrupole couplings of various elements lay typically 10% from the measured ones, and within 25% four times in five, though small ones can be far off."}, "notes": ["The gradients are for atoms at rest. Vzz is the tensor's principal value of largest size. A coupling is the size of eQVzz/h, for the isotope's tabulated quadrupole moment Q (Stone, IAEA, INDC(NDS)-0833, 2021). A site's number counts its element's sites in the structure's order.", "Our tests had no ²H. Where water or a CH₃, NH₃ or NH₄ group turns, a measured coupling is an average, and can be far smaller."], "caution": "Some of these results are doubtful; see the notes after them.", "values": {"sites": {"C1": {"Vzz_1e21_V_per_m2": 1.86, "asymmetry": 0.25}, "C2": {"Vzz_1e21_V_per_m2": 2.19, "asymmetry": 0.27}, "C3": {"Vzz_1e21_V_per_m2": 2.43, "asymmetry": 0.5}, "C4": {"Vzz_1e21_V_per_m2": 2.74, "asymmetry": 0.12}, "C5": {"Vzz_1e21_V_per_m2": -4.29, "asymmetry": 0.85}, "C6": {"Vzz_1e21_V_per_m2": -4.21, "asymmetry": 0.97}, "C7": {"Vzz_1e21_V_per_m2": 1.56, "asymmetry": 0.03}, "C8": {"Vzz_1e21_V_per_m2": 2.77, "asymmetry": 0.33}, "C9": {"Vzz_1e21_V_per_m2": 2.87, "asymmetry": 0.36}, "H1": {"Vzz_1e21_V_per_m2": 2.84, "asymmetry": 0.08, "Vzz_axis": "towards a neighbouring C", "isotope": "2H", "quadrupole_coupling_size_MHz": 0.197, "highest_NQR_line_MHz": 0.151}, "H2": {"Vzz_1e21_V_per_m2": 2.87, "asymmetry": 0.08, "Vzz_axis": "towards a neighbouring C", "isotope": "2H", "quadrupole_coupling_size_MHz": 0.198, "highest_NQR_line_MHz": 0.153}, "H3": {"Vzz_1e21_V_per_m2": 2.88, "asymmetry": 0.07, "Vzz_axis": "towards a neighbouring C", "isotope": "2H", "quadrupole_coupling_size_MHz": 0.199, "highest_NQR_line_MHz": 0.153}, "H4": {"Vzz_1e21_V_per_m2": 2.81, "asymmetry": 0.07, "Vzz_axis": "towards a neighbouring C", "isotope": "2H", "quadrupole_coupling_size_MHz": 0.194, "highest_NQR_line_MHz": 0.149}, "H5": {"Vzz_1e21_V_per_m2": 2.82, "asymmetry": 0.07, "Vzz_axis": "towards a neighbouring C", "isotope": "2H", "quadrupole_coupling_size_MHz": 0.195, "highest_NQR_line_MHz": 0.15}, "H6": {"Vzz_1e21_V_per_m2": 2.93, "asymmetry": 0.07, "Vzz_axis": "towards a neighbouring C", "isotope": "2H", "quadrupole_coupling_size_MHz": 0.202, "highest_NQR_line_MHz": 0.155}, "F1": {"Vzz_1e21_V_per_m2": 27.5, "asymmetry": 0.19}, "F2": {"Vzz_1e21_V_per_m2": 27.2, "asymmetry": 0.17}}}, "structure": {"cell": {"a": 6.857, "b": 6.826, "c": 7.645, "alpha": 82.14, "beta": 68.59, "gamma": 83.34}, "sites": [["C", "2i", 0.0111, 0.4618, 0.2257], ["C", "2i", 0.0275, 0.7717, 0.3442], ["C", "2i", 0.1071, 0.2822, 0.1395], ["C", "2i", 0.1241, 0.6004, 0.2626], ["C", "2i", 0.1876, 0.1931, 0.61], ["C", "2i", 0.205, 0.4904, 0.7257], ["C", "2i", 0.3088, 0.3219, 0.6431], ["C", "2i", 0.3085, 0.2102, 0.1077], ["C", "2i", 0.3995, 0.0374, 0.0145], ["H", "2i", 0.0083, 0.2006, 0.0962], ["H", "2i", 0.116, 0.8779, 0.371], ["H", "2i", 0.2927, 0.5737, 0.2239], ["H", "2i", 0.3022, 0.9614, 0.964], ["H", "2i", 0.4095, 0.2849, 0.1545], ["H", "2i", 0.476, 0.29, 0.6094], ["F", "2i", 0.2822, 0.025, 0.5334], ["F", "2i", 0.3207, 0.6153, 0.7629]], "relaxed_in": "r²SCAN+rVV10", "starting_structure": "a measured one from the Crystallography Open Database"}, "ground_state": {"method": "r²SCAN+rVV10", "program": "dft", "energy_above_hull_meV_per_atom": 247, "magnetic_order": "none"}, "notes_on_the_results": {"notes": ["Where the asymmetry is near 1, Vzz's sign and axis say little.", "The remaining notes are on the crystal's structure and ground state.", "Its volume ends 7% smaller and its cell's b ends 8% shorter than in the measured structure from which it began. The calculation leaves out thermal and zero-point expansion.", "In our tests on crystals of molecules, so narrow a gap in r²SCAN+rVV10 was typically 25 to 40% narrower than HSE06's, which may itself be too narrow."]}, "run_times": {"this_property": ["r²SCAN+rVV10 single point with electric field gradients (34 atoms, 120 k-points): 13 s on 16 vCPUs (AMD EPYC)."]}}